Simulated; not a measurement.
{"step": "TaCl5* → TaCl4* + Cl*", "face": "Al₃Ta(110)", "about": "Part of a network of reactions for the thermal atomic layer deposition of Al3Ta on itself. The slab was cut from the crystal at rev-vdW-DF2's lattice (a = 3.846, c = 8.550 Å), and is 8.1 Å thick, with its lowest 57% of atoms held and Al outermost. In rev-vdW-DF2 it had the lowest surface energy of 23 endings of 9 low-index faces that aren't polar, each in its smallest cell, at chemical potentials midway between those of the film's equilibria with its two neighbouring solids. In rev-vdW-DF2's tests of this slab with Cl, CO and an adatom, a finer k-mesh than the energies' moved an energy of adsorption by up to 0.01 eV (0.7%), a wider cell (where the site was the same) by 0.01 eV (0.6%), and more held layers by 0.04 eV (2.3%), where the percentages are of those energies' mean size.", "method": "Plane-wave PAW DFT in our DFT code. rev-vdW-DF2 made the structures and vibrations, from starts that learned potentials proposed, and r²SCAN+rVV10, optB88-vdW and RPBE are single points on those structures. optB88-vdW is close kin to rev-vdW-DF2, so their agreement shows little, and RPBE has no dispersion, so it binds large fragments too weakly. A star marks what is adsorbed. Each fragment is alone in its cell on a clean face, where a film that grows is crowded and rough. Energies are electronic, with no zero-point energy unless they say so. The slab is Al66Ta18, with its lowest 48 atoms held, in a cell of 1.40 nm² by 25 Å, with a dipole correction. Its k-mesh is 2×2 shifted for structures and 3×3 for energies, which are extrapolated from a Gaussian smearing of 0.2 eV. Each energy had a search for lower electronic states. rev-vdW-DF2's also tested for a magnet, and the other methods have spin only where it found one. Wavenumbers are with the slab held still, so by the reduced mass the stretch of a bond to one of its atoms is too low, by up to about half where that atom is much the lighter. Reactants and products are each at their lowest found, and apart, from runs that aren't among those timed here. For a metal complex that any cycle doses, a whole silane, H2, O2, O3 and N2O, that is only among the forms in which it lands from the gas. Free molecules and solids were relaxed in rev-vdW-DF2 too, in cells and meshes of their own, and each method has one cutoff for them and the slab. Atoms count as bonded within 1.22 times the sum of their covalent radii plus 0.1 Å, and hollows of different stacking aren't told apart.", "search": "The learned potential PET-MAD began 18 scans and 40 guesses with the bonds half made, and refined the lowest, which it also tried at 24 other places. Another learned potential climbed from 32 copies of the lowest tops. DFT tried 2 of the lowest paths, and a lower one may exist. Moves between sites and conformers are taken to be faster than the step. One calculator jumped between all these structures, which is the likely cause of any warning on its trajectory's energy.", "known_errors": ["Against 15 barriers of small molecules on Ru, Rh, Ir and NiAl, derived from measurements (three are those of functionals that match molecular beams, one of them RPBE), the mean absolute error was 0.41 eV (46% of the mean size) in rev-vdW-DF2, 0.50 (55%) in r²SCAN+rVV10, 0.35 (39%) in optB88-vdW and 0.16 (18%) in RPBE. On average rev-vdW-DF2 put the 7 from the gas 0.56 eV (77%) too low, the 5 splittings on the surface 0.29 eV (31%) too low and the 3 recombinations 0.28 eV (22%) too high. In rev-vdW-DF2, 29 differences between them of over 0.2 eV (0.87 on average) were 58% off, and 86% had the right sign. So rev-vdW-DF2 missed our pass mark (0.2 eV and 25%, with differences under 50% off and 85% right in sign). RPBE met it. Trends between faces are barely tested. No measured case had a halogen, a precursor or a large ligand, or was on Mo or a silicide.", "In all 26 whole reactions that were checked against tabulated enthalpies (of metal halides, carbonyls and RuO₄), all four methods put the way from the gaseous precursor to the film too far uphill, by a mean 1.6 to 1.9 eV a molecule (47% to 57% of the mean size). Their spread doesn't show this error, and how it's shared among the steps is unknown.", "A random 162 steps were searched again on PET-MAD alone, about three times as hard and from another seed. In rev-vdW-DF2 its top was over 0.1 eV lower (about 14% of a typical barrier) in 24, and that much higher in 11. Only 10 of the lower ones were converged saddles that lead to the products, and those were at most 0.5 eV lower.", "As a test of the program alone, VASP made r²SCAN+rVV10 single points on the same structures for 1099 steps of smaller fragments without spin. Its barriers differed from our DFT code's by a mean 0.004 eV (0.6% of their mean size), and by at most 0.03."], "outcome": "The top is a saddle that was converged on DFT's forces, with a negative curvature along its mode. DFT relaxations from its two sides gave the structures before and after it. Those could stop at 0.05 eV/Å, so either may be a shelf and no true minimum.", "top_above_the_reactants_eV": {"rev-vdW-DF2": 0.28, "r²SCAN+rVV10": 0.36, "optB88-vdW": 0.3, "RPBE": 0.31, "range": "0.08 eV, 26% of their mean size (0.08 eV without RPBE)"}, "top_above_the_free_molecule_eV": {"rev-vdW-DF2": -2.02, "r²SCAN+rVV10": -2.21, "optB88-vdW": -2.03, "RPBE": -0.62, "range": "1.59 eV, 92% of their mean size (0.19 eV without RPBE)", "signs": "agree"}, "reaction_energy_eV": {"rev-vdW-DF2": -0.96, "r²SCAN+rVV10": -0.86, "optB88-vdW": -0.94, "RPBE": -0.95, "range": "0.10 eV, 11% of their mean size (0.10 eV without RPBE)", "signs": "agree"}, "rates": {"about": "By transition-state theory, at kT/h over the highest in free energy of the top and the two sides, with no tunnelling, diffusion or count of equivalent paths. Where two fragments meet, a constant is per site, and is to be multiplied by both coverages. The adsorbate's atoms vibrate harmonically on a rigid slab, with imaginary modes and those under 50 cm⁻¹ raised to that, which understates the entropy of what is loosely bound.", "°C": [200, 300, 400], "forward": {"rev-vdW-DF2_zero_point_change_to_the_top_eV": -0.01, "rev-vdW-DF2_prefactor_over_the_top_at_300_°C_per_s": "4.3e+12", "log10_rate_constant_per_s": {"rev-vdW-DF2": [9.7, 10.3, 10.6], "r²SCAN+rVV10": [8.9, 9.6, 10.1], "optB88-vdW": [9.6, 10.1, 10.5], "RPBE": [9.5, 10.0, 10.4], "range": [0.8, 0.7, 0.5], "range_without_RPBE": [0.8, 0.7, 0.5]}}, "backward": {"rev-vdW-DF2_zero_point_change_to_the_top_eV": 0.0, "rev-vdW-DF2_prefactor_over_the_top_at_300_°C_per_s": "2.6e+12", "log10_rate_constant_per_s": {"rev-vdW-DF2": [-0.8, 1.5, 3.1], "r²SCAN+rVV10": [-0.6, 1.6, 3.3], "optB88-vdW": [-0.7, 1.6, 3.2], "RPBE": [-1.0, 1.3, 3.0], "range": [0.4, 0.3, 0.3], "range_without_RPBE": [0.2, 0.1, 0.2]}}, "from_the_gas": {"about": "Of an ideal gas that is trapped at every collision, and then either leaves or takes this step, on 15 sites a nm².", "collisions_per_site_and_s_at_10_Pa": [4300.0, 3900.0, 3600.0], "log10_chance_per_collision": {"rev-vdW-DF2": [0.0, 0.0, 0.0], "r²SCAN+rVV10": [0.0, 0.0, 0.0], "optB88-vdW": [0.0, 0.0, 0.0], "RPBE": [0.0, -0.2, -0.6], "range": [0.0, 0.2, 0.6], "range_without_RPBE": [0.0, 0.0, 0.0]}}}, "in_rev-vdW-DF2": {"apart": {"TaCl5*": "Ta to 4 Al and 1 Ta; Cl to 1 Al (×4)", "TaCl4*": "Ta to 4 Al and 1 Ta; Cl to 1 Al (×4)", "Cl*": "Cl to 2 Al"}, "along_the_path": {"before": {"eV_against_the_top_on_the_structures_mesh": -0.3, "parting_Ta1–Cl3_Å": 2.51, "bonded": "Ta to 4 Al and 1 Ta; Cl to 1 Al (×4)"}, "top": {"eV_against_the_top_on_the_structures_mesh": 0.0, "parting_Ta1–Cl3_Å": 3.08, "bonded": "Ta to 4 Al and 1 Ta; Cl to 1 Al (×3); Cl to 2 Al"}, "after": {"eV_against_the_top_on_the_structures_mesh": -1.25, "parting_Ta1–Cl3_Å": 5.95, "bonded": "Ta to 4 Al and 1 Ta; Cl to 1 Al (×4); Cl to 2 Al"}}, "at_the_top": {"bonds_to_the_slab_Å": {"Ta1–Ta(s)": [2.91], "Ta1–Al(s)": [2.98, 3.05, 3.08, 3.12], "Cl2–Al(s)": [2.37], "Cl3–Al(s)": [2.42, 2.44], "Cl4–Al(s)": [2.31], "Cl6–Al(s)": [2.29]}, "own_bonds_Å": {"Ta1–Cl2": 2.47, "Ta1–Cl3": 3.08, "Ta1–Cl4": 2.51, "Ta1–Cl5": 2.39, "Ta1–Cl6": 2.58}, "bader_charge_e": -2.2, "bader_charges_e": {"Ta1": 1.39, "Cl2": -0.71, "Cl3": -0.84, "Cl4": -0.74, "Cl5": -0.55, "Cl6": -0.76}, "work_function_eV": {"clean": 4.01, "with_it": 4.88}, "d_band_centre_of_the_bonded_atoms_when_clean_eV": 0.47, "moment_of_the_cell_μB": 0.44, "largest_move_of_a_slab_atom_Å": 0.12, "wavenumbers_cm-1": "59i 37 44 53 68 92 111 118 126 146 182 205 220 234 252 262 265 309", "structure_Å": "Ta1 0.00 0.00 1.73; Cl2 -1.70 1.67 2.40; Cl3 2.64 -1.56 1.99; Cl4 1.64 1.80 2.32; Cl5 0.43 -0.61 4.00; Cl6 -1.97 -1.57 2.28; Ta(s) -0.08 0.08 -1.17; Al(s) -1.48 2.20 0.10; Al(s) 1.25 -2.14 0.08; Al(s) 1.31 2.23 0.07; Al(s) -1.47 -2.12 0.11; Al(s) 4.00 -2.07 0.05"}}, "doubts": ["Some of these results are doubtful; see the notes after them."], "notes_on_the_results": {"doubts": ["TaCl4* had the program's warning on its electronic state: unconfirmed state.", "The top had the program's warning on its electronic state: unconfirmed state."]}, "run_times": ["a search for a fragment's poses with the learned potential PET-MAD (90 atoms): 1,023 s on 16 vCPUs (Intel Xeon).", "a search for a step's saddles with the learned potential PET-MAD (90 atoms): 543 s on 16 vCPUs (Intel Xeon).", "rev-vdW-DF2 search for a saddle and its ends in our DFT code, with the learned potential PET-MAD choosing the steps, 2 runs (90 atoms): 1,886 to 1,975 s each on 16 vCPUs (AMD EPYC, Intel Xeon).", "rev-vdW-DF2 relaxation of a slab in our DFT code (84 atoms): 35 s on 16 vCPUs (AMD EPYC).", "rev-vdW-DF2 single point on a slab in our DFT code, with a search for lower electronic states, 3 runs (84 to 90 atoms): 18 to 346 s each on 16 vCPUs (AMD EPYC).", "r²SCAN+rVV10 single point on a slab in our DFT code, with a search for lower electronic states, 2 runs (84 to 90 atoms): 126 to 631 s each on 16 vCPUs (AMD EPYC, Intel Xeon).", "optB88-vdW single point on a slab in our DFT code, with a search for lower electronic states, 2 runs (84 to 90 atoms): 29 to 2,242 s each on 16 vCPUs (AMD EPYC, Intel Xeon).", "RPBE single point on a slab in our DFT code, with a search for lower electronic states, 2 runs (84 to 90 atoms): 28 to 297 s each on 16 vCPUs (AMD EPYC, Intel Xeon).", "searches for saddles and their ends with a learned potential, and not DFT (90 atoms): 8 s on one shared H100.", "rev-vdW-DF2 force constants of an adsorbate by finite differences in our DFT code (90 atoms): 1,023 s on 16 vCPUs (AMD EPYC)."]}